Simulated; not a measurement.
{"formula": "Sc6IrPt5", "space_group": "Cmmm", "property": "optical response and colour of a metal", "method": {"name": "r²SCAN", "program": "dft", "known_error": "In our tests on 21 metals, its reflectance near 633 nm missed the measured one by 4 percentage points in the median, but by 19 to 28 in copper, TiN and AuAl₂, and in an earlier test by 38 in VN."}, "notes": ["The spectrum is that of independent particles, without local fields or spin–orbit coupling. The free electrons' damping isn't calculated, but taken as 0.1 eV. The transitions between bands are smeared by 0.1 eV, and their lifetimes, which would smooth peaks and dips, are left out.", "A reflectance is a flat surface's at normal incidence, and the colour is that of its mirror reflection in daylight. They and ε are means over polarisations. The film is free-standing and has that mean ε, and the sunlight is AM1.5G. The sphere is far smaller than the wavelength, and a value for a range is a mean over photon energy. The dip is the lowest clear local minimum from 390 to 750 nm, and its place is only rough.", "The lowest plasmon is taken as the first energy at which ε₁ rises through zero with an ε₂ under 2, or under 5 if that zero is sharp. The strongest peak of energy loss can lie far higher. Over 8 eV ε₁ often grazes zero, so the plasmon can be many eV wide, and another zero could have counted. Its energy hasn't been tested against measurement."], "structure": {"cell": {"a": 4.643, "b": 13.929, "c": 6.507}, "sites": [["Sc", "4k", 0, 0, 0.2479], ["Sc", "8n", 0, 0.3348, 0.2484], ["Ir", "2b", 0.5, 0, 0], ["Pt", "2c", 0.5, 0, 0.5], ["Pt", "4i", 0, 0.1647, 0], ["Pt", "4j", 0, 0.1682, 0.5]], "relaxed_in": "r²SCAN", "starting_structure": "a calculated one from the Alexandria database"}, "values": {"unscreened_plasma_energy_of_free_electrons_eV": 6.64, "polarisation_of_plasmon_and_onset": "none, as they are those of the mean ε", "lowest_plasmon_eV": 12.02, "interband_onset_eV": null, "reflectance_percent": {"450 nm": 19, "550 nm": 55, "633 nm": 64, "650 nm": 65}, "permittivity_at_633_nm": {"ε1": -7.5, "ε2": 7.7}, "dip_in_reflectance": {"wavelength_nm": 460, "reflectance_percent": 19}, "interband_ε2": {"0.5 eV": 29, "0.75 eV": 14, "1 eV": 11, "1.25 eV": 7.1, "1.5 eV": 6.5, "2 eV": 6.8, "3 eV": 3.9, "5 eV": 18}, "plasmonic_quality_−ε1/ε2_at_633_nm": 0.98, "colour_CIELAB": {"L*": 78, "a*": 0, "b*": 42, "C*": 42}, "sunlight_absorbed_by_an_opaque_piece_percent": 34, "daylight_through_a_10_nm_film_percent": 56, "width_of_hyperbolic_range_eV": 0.0, "absorption_of_a_small_sphere_in_water_um2_per_um3": {"400 to 700 nm": 31, "700 to 1350 nm": 5.3}, "mean_interband_ε2_from_800_to_2500_nm": 11}, "ground_state": {"method": "r²SCAN", "program": "dft", "energy_above_hull_meV_per_atom": 22, "magnetic_order": "none"}, "notes_on_the_results": {"notes": ["The free electrons' plasma energy is 6.64 eV (6.7 along a, 6.6 along b and 6.6 along c). The mean ε₁ first rises through zero at 2.56 eV, but with an ε₂ of 3.6 that is too damped to count as a plasmon. With such a loss a zero counts only if its width is under a fifth of its energy, and this one's width is 0.56 eV. The lowest zero that is sharp, or has little loss, is the plasmon at 12.02 eV. By axis, the lowest plasmons are: 2.57 eV along a, none under 8 eV (a zero at 2.56 eV is too damped) along b and none under 8 eV (a zero at 2.54 eV is too damped) along c.", "Up to 8 eV, the mean ε₂ of the transitions between bands has local peaks of 8.1 at 1.8 eV and 18 at 4.9 eV. It is already over 1 at 0.3 eV, the lowest energy that is looked at, so no onset is given. A clear window, in which it stays under 1 just above the plasmon, is looked for only where the plasmon lies under 5 eV.", "Between 0.5 and 5 eV, a small sphere of it in water absorbs with its most prominent peak at 2.36 eV, where its cross-section for each volume is 58 μm² per μm³ and ε is −2.7 + 4.1i for the polarisation that absorbs most. The sphere's plasmon needs ε₁ near −3.5 and a small ε₂.", "The remaining notes are on the crystal's structure and ground state.", "The crystal's relaxation began in space group P2/m with 12 atoms in the primitive cell, and ended within 0.03 Å of the higher symmetry of space group Cmmm."]}, "run_times": {"this_property": ["r²SCAN single point with independent-particle optics (12 atoms, 300 k-points, 150-point k-mesh for the optics, 213 bands, k·p interpolation between the k-points): 42 s on 16 vCPUs (AMD EPYC)."]}}